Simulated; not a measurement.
{"formula": "Ba2YbIrO6", "space_group": "Fm-3m", "property": "magnetic ground state among collinear orders", "method": {"name": "r²SCAN", "program": "dft", "known_error": "On compounds of Ce, Yb and the actinides in our tests, it told rightly whether a magnet has a net moment or is an antiferromagnet in 29 of 41, and gave moments to 30 of 43 that have no magnetic order. Its competing phases and elements may have used any of our builds. Put on one zero, their energies agreed within 0.13 meV per atom in nine of ten, but about one magnetic run in fifty ended in another state."}, "notes": ["The moments are spins alone, and a site's is that within a sphere whose radius is about 0.4 of its atom's shortest bond. That holds only a third to three quarters of a 4d or 5d ion's spin.", "The values with spin–orbit coupling rest on a further run, with no atom moved and the spins started along c. All the others leave it out.", "r²SCAN binds trivalent Yb too weakly, by about 0.6 eV for each Yb atom beyond its usual error, and divalent YbCl₂ by 0.4, in our tests against measurement. It also puts Yb's filled 4f levels too high, which narrows the gap of a compound of divalent Yb or closes it.", "The magnetic orders were compared without spin–orbit coupling, which is strong on Ir, and can change which is lowest.", "r²SCAN can give a metal moments that are too large, or that the real one lacks, and can choose the wrong order."], "caution": "Some of these results are doubtful; see the notes after them.", "values": {"magnetic_order": "ferromagnetic", "kind_of_order_is_decided_in_this_method": true, "net_moment_μB_per_formula_unit": 3.0, "magnetisation_T": 0.24, "site_moments_μB": {"Yb": 0.84, "Ir": 0.88, "O": 0.14}, "spin_polarisation_at_fermi_level_percent": -100, "whole_band_gap_of_the_insulating_spin_eV": 3.44, "with_spin_orbit": {"sizes_of_spin_moments_μB": {"Yb": 0.78, "Ir": 0.78}, "net_spin_moment_μB_per_formula_unit": 2.69}, "without_it_on_the_same_k_points": {"sizes_of_spin_moments_μB": {"Yb": 0.84, "Ir": 0.88}, "net_spin_moment_μB_per_formula_unit": 3.0}, "list_of_orders_from_another_structure_or_filling": [{"order": "parallel spins", "energy_meV_per_magnetic_atom": 0}, {"order": "spins opposed in 2/3 of the Ir–Ir pairs at 5.87 Å and 1/3 of the Ir–Yb pairs at 4.15 Å", "energy_meV_per_magnetic_atom": 32}, {"order": "spins opposed in 2/3 of the Ir–Ir pairs at 5.87 Å and 2/3 of the Ir–Yb pairs at 4.15 Å", "energy_meV_per_magnetic_atom": 38}]}, "structure": {"cell": {"a": 8.307}, "sites": [["Ba", "8c", 0.25, 0.25, 0.25], ["Yb", "4a", 0, 0, 0], ["Ir", "4b", 0.5, 0.5, 0.5], ["O", "24e", 0.2636, 0, 0]], "relaxed_in": "r²SCAN", "starting_structure": "a calculated one from the Alexandria database"}, "ground_state": {"method": "r²SCAN", "program": "dft", "energy_above_hull_meV_per_atom": 0}, "notes_on_the_results": {"notes": ["By their coarse meshes of k-points, the list's energies can be several meV off.", "The runs in the list of orders had another structure, spin state or filling of the orbitals than the ground state, so their energies don't measure the coupling of its spins.", "The polarisation is averaged over about 0.1 eV, and is negative since it favours the minority spin.", "This is the lowest state found from 18 collinear starts. The list's distances and energies, per Yb or Ir atom, are from rougher runs with fewer k-points, on one structure close to the final one. With the two compared states relaxed and with the full k-points, the best other state lies 31 meV per Yb or Ir atom higher.", "Parallel spins gain 80 meV per Yb or Ir atom on leaving the crystal's symmetry, under which the electrons share a degenerate level's orbitals equally. That comes from filling some of those orbitals rather than others, together with the distortion, and mostly from the filling if the atoms hardly move.", "It is a half-metal, with its gap in the majority spin.", "With an open 4f shell on Yb, the crystal may really have a gap: in our tests r²SCAN left none in NaYbS₂, to which HSE06 gave 2.2 eV."]}}